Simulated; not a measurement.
{"formula": "CuZnBr4", "space_group": "I-4", "property": "refractive index and optical absorption", "method": {"name": "r²SCAN+rVV10 by independent particles, moved to HSE06's gap, without excitons, local fields, phonons or spin–orbit coupling", "program": "dft", "known_error": "We have no test on magnets, and in our tests on 54 other crystals with direct gaps over 1.2 eV, it missed the refractive index measured below the gap by 3% on average."}, "notes": ["The onsets share the error of HSE06's gap. In our tests on 44 magnetic insulators of 3d metals, HSE06 missed the measured gap, mostly an edge of absorption, by 0.7 eV on average, and was usually too wide.", "Coordinates of k are in the reciprocal axes of the conventional cell.", "The remaining notes are on the crystal's structure and ground state.", "Without a U, the gap in r²SCAN+rVV10 of a compound with moments on an open d shell can be several times too narrow.", "r²SCAN+rVV10 can choose the wrong magnetic order, or give one to a crystal that really has none."], "caution": "Some of these results are doubtful; see the notes after them.", "structure": {"cell": {"a": 6.487, "c": 8.11}, "sites": [["Cu", "2a", 0, 0, 0], ["Zn", "2c", 0, 0.5, 0.25], ["Br", "8g", 0.2225, 0.2619, 0.1051]], "relaxed_in": "r²SCAN+rVV10", "starting_structure": "a calculated one from the Alexandria database"}, "values": {"refractive_index_at_long_wavelengths": 2.02, "electronic_permittivity": 4.08, "refractive_index_at_589_nm": 2.44, "refractive_index_at_589_nm_by_polarisation": {"across c": 2.47, "along c": 2.38}, "birefringence_at_long_wavelengths": 0.186, "birefringence_at_589_nm": 0.089, "abbe_number": null, "onset_of_direct_absorption_at_1_per_μm_eV": 2.0, "onset_above_band_gap_eV": 0.14, "onset_of_direct_absorption_at_10_per_μm_eV": 2.19, "direct_absorption_at_589_nm_per_μm": 5.8, "efficiency_of_an_ideal_solar_cell_0.5_μm_thick_by_direct_absorption_percent": 20.6}, "ground_state": {"method": "r²SCAN+rVV10", "program": "dft", "energy_above_hull_meV_per_atom": 57, "magnetic_order": "ferromagnetic"}, "notes_on_the_results": {"notes": ["Every transition is moved up by 1.25 eV, which makes the least direct gap 2.00 eV, as in HSE06. The band gap in HSE06 is 1.86 eV, and without a phonon or the flip of a spin nothing is absorbed between the two.", "The transition across r²SCAN+rVV10's least direct gap, at a point near k = (0, 0, 0.28), is weak: its Kane energy 2|p|²/m is 0.14 eV, as a mean over polarisations (0.20 across c and 0.00 along c). That is summed over the 2 transitions within about 0.03 eV of the lowest. No transition at that point up to 3.0 eV higher has a mean Kane energy of 1 eV.", "The polarisations' onsets lie close together: their spread, from where one reaches 1 per μm to where all do, is 0.04 eV.", "Up to 9 eV, the mean ε₂, smoothed by 0.1 eV, has 5 peaks, of which the lowest in energy and the most prominent are 1.9 at 2.3 eV, 2.4 at 2.9 eV, 1.3 at 4.5 eV and 4.2 at 7.6 eV.", "Light of 589 nm lies above the direct gap, so the index there is the real part of a complex one, which we haven't tested and which can change fast with the wavelength. The mean index doesn't rise from 656 nm to 486, where it is 2.26 and 2.03, so it has no Abbe number.", "Sunlight (AM1.5G) offers 18.0 mA/cm² above the band gap of 1.86 eV, of which a film 500 nm thick on a mirror, with no reflection at its front, absorbs 14.4 by direct transitions. With only the radiative loss of a perfect absorber with that gap, a film's efficiency would be 20.6%. That is as uncertain as the absorption near the edge.", "The shift exceeds the gap that it corrects, so the strength of the absorption near the edge is uncertain. Where that absorption is strong, the index is uncertain too, even at long wavelengths. In a magnet one shift for all transitions is crude, and those within an ion's own shell, which colour many such crystals, are missing."]}, "run_times": {"this_property": ["HSE06 single point with band energies (6 atoms, 4×4×4 k-mesh, bands at 4 k-points, spin-polarised): 14 s on 16 vCPUs (AMD EPYC).", "r²SCAN+rVV10 single point with independent-particle optics (6 atoms, 6×6×6 k-mesh, 61 bands, k·p interpolation between the k-points, spin-polarised): 2.0 min on 4 vCPUs (Intel Xeon).", "r²SCAN+rVV10 single point with independent-particle optics (6 atoms, 6×6×6 k-mesh, 1 k-point for the optics, 11 empty bands, spin-polarised): 1.8 min on 4 vCPUs (Intel Xeon).", "Together these used 19 vCPU-minutes."]}}